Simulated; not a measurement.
{"formula": "YAuSnSe3", "space_group": "Pnma", "property": "Mössbauer parameters", "of": {"nucleus": "119Sn"}, "method": {"name": "r²SCAN+rVV10", "program": "dft", "known_error": "In our tests its isomer shifts missed 27 measured ones by 0.12 mm/s on average, and its splittings were typically a quarter off, and too large for tin(II)."}, "notes": ["The parameters are for atoms at rest. Velocities are for the γ ray of 23.87 keV. The splitting has the sign of eQVzz, for the excited level's tabulated quadrupole moment Q of −132 mb (Stone, IAEA, INDC(NDS)-0833, 2021).", "The isomer shift is against CaSnO₃ or SnO₂, from the density at the nucleus by a straight line that is fitted to the measured shifts of 27 sites. How well it ranks similar crystals hasn't been tested.", "Spin–orbit coupling is left out, which can move the gradients at and beside Au and Sn. In our tests it moved some heavy elements' by next to nothing, and Bi's in Bi₂Se₃ by over half."], "caution": "The crystal's structure or ground state is in some doubt; see the notes after the results.", "structure": {"cell": {"a": 12.114, "b": 4.145, "c": 12.501}, "sites": [["Y", "4c", 0.0134, 0.25, 0.1662], ["Au", "4c", 0.3001, 0.25, 0.9032], ["Sn", "4c", 0.1825, 0.25, 0.568], ["Se", "4c", 0.1016, 0.25, 0.9486], ["Se", "4c", 0.2509, 0.25, 0.2069], ["Se", "4c", 0.4851, 0.25, 0.8246]], "relaxed_in": "r²SCAN+rVV10", "starting_structure": "a calculated one from the Open Quantum Materials Database"}, "values": {"sites": {"Sn": {"isomer_shift_mm_per_s": 3.18, "quadrupole_splitting_mm_per_s": -1.09, "Vzz_1e21_V_per_m2": 12.3, "asymmetry": 0.63, "Vzz_axis": "along a"}}}, "ground_state": {"method": "r²SCAN+rVV10", "program": "dft", "energy_above_hull_meV_per_atom": 93, "magnetic_order": "none"}, "notes_on_the_results": {"notes": ["By Löwdin's projections, Sn's valence shell holds 1.82 s and 1.93 p electrons, of which the p orbital along the axis of Vzz holds 0.53 electrons, and the two across it 0.70 each on average. These counts move charge from anions to cations, so they compare only between sites with like neighbours, and to about 0.03 electron. In our tests an imbalance of under 0.2 electron followed the gradient poorly. In a few test crystals an s electron was worth about +3.6 mm/s of shift, and a p electron −0.4.", "The remaining notes are on the crystal's structure and ground state.", "At its size, the gap in r²SCAN+rVV10 is typically 20 to 40% too narrow, by our tests, and can be under half the real one."]}, "run_times": {"this_property": ["r²SCAN+rVV10 single point with electric field gradients (24 atoms, 81 k-points): 40 s on 16 vCPUs (Intel Xeon).", "r²SCAN+rVV10 single point (24 atoms, 81 k-points): 42 s on 16 vCPUs (Intel Xeon).", "Together these used 22 vCPU-minutes."]}}